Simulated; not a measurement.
{"formula": "Co4GaSe8", "space_group": "F-43m", "property": "relaxed structure and formation energy", "method": {"name": "r²SCAN", "program": "dft", "known_error": "On compounds other than oxides and halides in our tests, it missed measured formation enthalpies by 0.06 eV per atom and volumes by 1.6% on average. Its competing phases and elements may have used any of our builds. Put on one zero, their energies agreed within 0.13 meV per atom in nine of ten, but about one magnetic run in fifty ended in another state."}, "notes": ["A learned potential took the relaxation's first steps, and DFT finished it. No distortion of lower symmetry was looked for, except any that an order of spins or orbitals brings, so the crystal may be unstable against one.", "The hull is built from a list of measured and predicted phases of these elements, in the same method. Most of those were relaxed by a learned potential and then loosely by DFT, which in a few left the potential's cell as it was.", "In our tests the cohesive energies of 22 transition metals missed by 0.4 eV per atom on average, and a compound carries its elements' errors in proportion.", "The states at the Fermi level are averaged over about 0.1 eV.", "A label such as Se1 counts that element's sites, in the structure's order.", "Our list of phases has no other structure of this formula, so none was compared."], "structure": {"cell": {"a": 10.051}, "sites": [["Co", "16e", 0.3792, 0.3792, 0.3792], ["Ga", "4a", 0, 0, 0], ["Se", "16e", 0.1387, 0.1387, 0.1387], ["Se", "16e", 0.6117, 0.6117, 0.6117]], "relaxed_in": "r²SCAN", "before_relaxation": {"source": "a calculated one from the Alexandria database", "space_group": "F-43m", "cell": {"a": 10.155}, "sites": [["Co", "16e", 0.3793, 0.3793, 0.3793], ["Ga", "4a", 0, 0, 0], ["Se", "16e", 0.1401, 0.1401, 0.1401], ["Se", "16e", 0.6099, 0.6099, 0.6099]]}}, "values": {"formation_energy_eV_per_atom": -0.382, "energy_above_hull_meV_per_atom": 28, "cohesive_energy_eV_per_atom": 3.61, "band_gap_eV": 0.0, "states_at_fermi_level_per_eV_per_atom": 0.72, "unenhanced_sommerfeld_coefficient_mJ_per_K2_per_mol_of_atoms": 1.7, "density_g_per_cm3": 6.13, "volume_Å3_per_atom": 19.52, "magnetic_order": "none", "dimensions_of_bonding": 3, "is_polar": false, "nearest_neighbours_Å": {"Co–Se": 2.34, "Ga–Se": 2.42}, "neighbours": {"Co": "6 Se (3 at 2.34 and 3 at 2.43 Å) [CoSe₆ octahedron, angles 81 to 97°]", "Ga": "4 Se at 2.42 Å [GaSe₄ tetrahedron]", "Se1": "1 Ga at 2.42 Å and 3 Co at 2.43 Å", "Se2": "3 Co at 2.34 Å"}, "shortest_distances_of_other_pairs_Å": {"Co–Co": 3.43}, "lowest_mixture_of_other_formulas": [{"formula": "CoSe2", "space_group": "Pnnm", "share_of_atoms": 0.462, "formation_energy_eV_per_atom": -0.335, "structure_is_from": "the Materials Project"}, {"formula": "Co3Se4", "space_group": "Fd-3m", "share_of_atoms": 0.269, "formation_energy_eV_per_atom": -0.339, "structure_is_from": "the Materials Project"}, {"formula": "CoGa2Se4", "space_group": "I-4", "share_of_atoms": 0.269, "formation_energy_eV_per_atom": -0.609, "structure_is_by_analogy": true}], "energy_above_that_mixture_meV_per_atom": 28}, "notes_on_the_results": {"notes": ["Through its 6 Se, Co shares edges with 6 Co, and corners with 3 Ga. Through its 4 Se, Ga shares corners with 12 Co.", "The formation energy is relative to ferromagnetic fcc Co (lower in r²SCAN than its usual form), α-Ga and trigonal Se.", "The relaxed crystal is itself among the listed phases, one from Alexandria.", "No lower state came from starting with parallel or opposed spins.", "Its Fermi level lies about 0.1 eV below a gap of about 0.5 eV, with 1 hole between them for every 13 atoms."]}, "run_times": {"relaxation_and_ground_state": ["The learned potential PET-OMat, first guess at the structure, which DFT may not use (13 atoms): 9 s on 4 vCPUs (AMD EPYC).", "r²SCAN single point, 10 runs (13 atoms): from 10 s (5×5×5 k-mesh, light settings) to 63 s (5×5×5 k-mesh, spin-polarised, light settings) on 4 vCPUs (AMD EPYC), summing to 4.0 min.", "r²SCAN single point, 6 runs (26 atoms, 64 k-points, spin-polarised, light settings): 13 to 28 s each on 16 vCPUs (AMD EPYC), summing to 2.0 min.", "r²SCAN relaxation (13 atoms, 6×6×6 k-mesh, 6 steps): 11 s on 16 vCPUs (AMD EPYC).", "r²SCAN single point with band energies (13 atoms, 6×6×6 k-mesh, bands at 45 k-points): 33 s on 4 vCPUs (AMD EPYC).", "Together these used 54 vCPU-minutes."]}}